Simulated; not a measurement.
{"formula": "MgV2O6", "space_group": "P2_1", "property": "Bader charges", "method": {"name": "r²SCAN, with Bader's analysis of the density", "program": "our DFT code", "known_error": "In our tests on over 100 crystals, our DFT code's and VASP's mean charges of an element differed by 0.01 e in the median, and by about 0.3 e at most, in perchlorates, where our DFT code's match a calculation with all the electrons."}, "notes": ["Sites are numbered by element in the order of the structure's list, and are given only where an element's atoms differ by 0.05 e or more.", "A Bader charge is not an oxidation state: in a salt it's usually smaller, and in an alloy it also counts how the atoms share the space.", "Our own script averages the atoms' charges, and gives any maximum of the density on a bond between two like atoms of a non-metal or metalloid to those atoms.", "The remaining notes are on the crystal's structure and ground state.", "The gap in r²SCAN is typically 20 to 30% too narrow, by our tests."], "caution": "The crystal's structure or ground state is in some doubt; see the notes after the results.", "values": {"mean_charges_e": {"Mg": 1.77, "V": 2.31, "O": -1.07}, "charges_of_unlike_sites_e": {"O1": -1.12, "O2": -1.15, "O3": -0.85, "O4": -0.99, "O5": -1.17, "O6": -1.12}, "mean_basin_volumes_Å3": {"Mg": 4.8, "V": 6.8, "O": 13.7}}, "structure": {"cell": {"a": 5.174, "b": 4.74, "c": 8.212, "beta": 90.34}, "sites": [["Mg", "2a", 0.2333, 0, 0.2476], ["V", "2a", 0.2543, 0.6268, 0.9421], ["V", "2a", 0.2533, 0.5371, 0.4819], ["O", "2a", -0.003, 0.356, 0.5707], ["O", "2a", 0.0032, 0.3756, 0.939], ["O", "2a", 0.245, 0.7455, 0.7589], ["O", "2a", 0.2532, 0.4152, 0.2949], ["O", "2a", 0.4742, 0.8943, 0.0649], ["O", "2a", 0.4791, 0.8715, 0.4296]], "relaxed_in": "r²SCAN", "starting_structure": "a calculated one from the Materials Project"}, "ground_state": {"method": "r²SCAN", "program": "our DFT code", "energy_above_hull_meV_per_atom": 111, "magnetic_order": "none"}, "notes_on_the_results": {"notes": ["The remaining notes are on the crystal's structure and ground state.", "The crystal lies 111 meV per atom above another structure of this formula, one built by analogy with a form of NiV₂O₆, in space group C2/c.", "Another structure of this formula, a measured one (COD 1522587) in space group C2/m, lies 98 meV per atom below the crystal."]}, "run_times": {"this_property": ["Our DFT code, r²SCAN single point with Bader charges (18 atoms, 196 k-points): 12 s on 16 vCPUs (AMD EPYC)."]}}